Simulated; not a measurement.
{"formula": "Ag2ZnNiF6", "space_group": "P-1", "property": "orbital make-up of the electronic states", "method": {"name": "r²SCAN+U (U = 2.4 eV on Ni), with Löwdin's projections of the states", "program": "our DFT code", "known_error": "In our tests on eleven compounds of Cr to Ni, VASP's U, which acts on other orbitals than our DFT code's, gave the d states 1 to 9 points more of the valence edge, in one made the lowest empty state another band's, and moved the d states' centre up by up to 0.4 eV and the anion's p down by up to 0.6 in the five where those were compared, while another choice of orbitals often changes a share by 10 to 60% of itself."}, "notes": ["Our DFT code projects the states on free atoms' orbitals, made orthogonal by Löwdin's method, and our own script averages over energy, so counts and shares are approximate.", "A shell's centre is the mean energy of the middle 80% of its filled states, over all its element's atoms, and its marks are the means around their 10% and 90% points. Its count includes its share of the bonds, so a formally empty shell has one too.", "What a shell has below the lowest energy that is counted, as in the 2s bands of N, O and F, is left out, so its count can be short.", "In our tests against measurement (in arXiv:1505.05245 and arXiv:2007.11150), r²SCAN put the d states of Zn and Cd 1.6 to 3.2 eV too high.", "Energies are from the valence-band top, and states are counted down to −12 eV, or −17 for Zn 3d. A shell may have gaps between its marks, so its centre is a mean and needn't be a level. Weight in a distant band can pull a mark far out, and the centre too.", "The U lowers the filled states of the shell that it acts on and raises the empty ones, so these figures depend on its size.", "The shares of the highest filled and the lowest empty state are means over any states that are degenerate with them. Those within 0.3 eV can differ, since a flatter band nearby can outweigh that state.", "The remaining notes are on the crystal's structure and ground state.", "The crystal's structure is within 0.1 Å of space group C2/m.", "In our tests on five chlorides and bromides, the gap in r²SCAN with a U was up to 1.5 eV too narrow. We have tested no fluoride, whose gap may be several eV too narrow.", "r²SCAN+U can choose the wrong magnetic order, or give one to a crystal that really has none."], "caution": "Some of these results are doubtful; see the notes after them.", "structure": {"cell": {"a": 5.557, "b": 5.554, "c": 5.568, "alpha": 119.73, "beta": 119.22, "gamma": 90.76}, "sites": [["Ag", "2i", 0.2562, 0.7493, 0.5053], ["Zn", "1a", 0, 0, 0], ["Ni", "1e", 0.5, 0.5, 0], ["F", "2i", 0.163, 0.2585, 0.9193], ["F", "2i", 0.295, 0.2947, 0.5023], ["F", "2i", 0.3016, 0.7993, 0.0005]], "relaxed_in": "r²SCAN+U (U = 2.4 eV on Ni)", "starting_structure": "a calculated one from the Alexandria database"}, "values": {"filled_shells": {"Ag 4d": {"electrons_per_atom": 10.0, "centre_eV": -0.42, "lower_mark_eV": -2.0, "upper_mark_eV": -0.1}, "Zn 3d": {"electrons_per_atom": 10.0, "centre_eV": -3.87, "lower_mark_eV": -5.6, "upper_mark_eV": -2.0}, "Ni 3d": {"electrons_per_atom": 8.1, "centre_eV": -2.28, "lower_mark_eV": -5.3, "upper_mark_eV": -1.0}, "F 2p": {"electrons_per_atom": 5.7, "centre_eV": -3.72, "lower_mark_eV": -5.6, "upper_mark_eV": -1.3}}, "shares_within_0.3_eV_of_the_valence_band_top_percent": {"Ag 4d": 83, "F 2p": 15, "Ni 3d": 1, "the rest": 1}, "shares_within_0.3_eV_of_the_conduction_band_bottom_percent": {"F 2p": 3, "Ag 4d": 1, "the rest": 96}, "shares_of_the_highest_filled_state_percent": {"Ag 4d": 77, "F 2p": 21, "Ni 3d": 2}, "shares_of_the_lowest_empty_state_percent": {"Ag 4d": 1, "F 2p": 1, "the rest": 99}}, "ground_state": {"method": "r²SCAN+U", "program": "our DFT code", "energy_above_hull_meV_per_atom": 2, "magnetic_order": "antiferromagnetic"}, "notes_on_the_results": {"notes": ["The rest of the states lies in shells that aren't named, such as most elements' outer s, or in no orbital, as between the atoms. At the conduction-band bottom it is so large that the named shells are a poor description. Most metals' empty p shells aren't projected on, so their neighbours' counts and shares take in part of that weight."]}, "run_times": {"this_property": ["Our DFT code, r²SCAN+U single point with density of states (20 atoms, 100 k-points, 700-point k-mesh for the density of states, spin-polarised): 3.0 min on 16 vCPUs (AMD EPYC)."]}}